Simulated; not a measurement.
{"material": "amorphous Al₀.₉Ti₀.₁O₀.₉₄N₀.₄ on GaSb", "family": "amorphous insulators on silicon, germanium and other cubic channels", "design": {"channel": "GaSb", "host": "Al", "guest": "Ti", "share": 0.1, "nitrogen": 0.3}, "what": "one periodic stack of amorphous Al₀.₉Ti₀.₁O₀.₉₄N₀.₄ and GaSb(001), with two interfaces", "formula": "Al74Ga48Ti8N36O85Sb40", "method": "A stack is periodic, with two abrupt interfaces on GaSb(001), and has no native oxide, interlayer, hydrogen or fixed charge. Both of the channel's faces end in Ga. The insulator has just enough extra anions to take the electrons of the faces' cut bonds. The insulator was melted and quenched between the faces by the learned potential PET-MAD, with every mass set to 25 u, under restraints that keep the channel whole, its back bonds free of anions, the anions apart and the film unpolarised. Then r²SCAN relaxed it for up to about eight steps at one k-point, with the channel's inner planes held, and lined up the two sides by the potentials at their atoms. The insulator's edges are medians over 6 cells of the glass alone, which PET-MAD quenched and r²SCAN relaxed. They are from PBE0 with 1/ε∞ of exact exchange, in one snapshot of PET-MAD's zero-point and 300 K vibrations. The channel's edges are HSE06's at r²SCAN's lattice, with the valence edge raised as spin–orbit coupling raises r²SCAN's. The code is our DFT code, but for the channel's lattice and spin–orbit shift and the glass's ε∞, which are VASP's.", "check_against_measurements": {"summary": "This method failed its check, against internal photoemission from one group on 12 channels and photoemission from seven groups on silicon. Between channels, a change in the insulator's conduction edge over the channel's valence edge was 0.68 eV off (root mean square), where 0.5 was allowed and predicting no change gives 0.70. A change of insulator was 0.69 eV off for electrons, against 0.64, and 0.87 for holes, against 0.92. Without silica, both were about twice as far off as predicting no change. Against internal photoemission, the conduction edges of insulators other than silica lay 0.5 eV too low on silicon, on average, and 0.5 eV too high on germanium. Barriers for holes were 0.7 eV too high on average, and Al₂O₃'s and HfO₂'s on silicon 0.9 to 2.3 eV too high. Nine of the alloy channels weren't compared, SiGe among them. The channel's gap, which the barrier for electrons subtracts, is unchecked, as are the density, the permittivity and the bonds.", "properties": {}}, "caveats": ["The potential feels no long-range field, and it sets where the ions near the interface end up, and so the interface's dipole. Melting eight pairs again in r²SCAN moved their mean barriers by up to 0.7 eV, and the standard errors leave that out.", "A stack has a gap if r²SCAN gives it over 0.3 eV at its one k-point. The others are averaged in, and the mean is unsound if they are the majority.", "By our own rule, a cell is partly crystallised if its cations' strongest Bragg peak is over half a perfect crystal's. Glassy ones have 0.15 to 0.4 of it, and some lie between.", "The hybrid's gaps of these glasses can miss those of real films by about 2 eV either way. Silica's is 9.9 eV against a measured 8.9 (Afanas'ev and Stesmans, 2000)."], "against_photoemission": "This very pair wasn't compared. In the check's Al₂O₃ on GaSb, the insulator's conduction edge over the channel's valence edge is within 0.1 eV of one group's measured value, and the barrier for holes is 1.14 eV above what follows from that group's gap of the insulator. Nitrogen moves the valence edge, and this design may miss by another amount.", "this_stack": {"electron_barrier_ev": 1.774, "hole_barrier_ev": 3.091, "r2scan_gap_at_one_k_point_ev": 0.727}, "mean_of_all_stacks": {"electron_barrier_ev": 2.139, "hole_barrier_ev": 2.726, "percent_with_a_gap": 70.0}, "partly_crystallised": false, "strongest_bragg_peak_of_the_cations": 0.161, "mean_atom_of_the_channel_faces": {"bonds_to_insulator_anions": 1.875, "bonds_to_insulator_cations": 0.312, "bonds_along_the_face": 0.0, "share_with_under_four_bonds": 0.188}, "largest_force_left_ev_angstrom": 0.042, "quench_ps": 13.8, "structure_from_learned_potential": {"lattice_angstrom": [[12.272, 0.0, 0.0], [0.0, 12.272, 0.0], [0.0, 0.0, 33.188]], "sites_fractional": [["Ga", 0.9958, 0.0426, 0.4726], ["Ga", 0.2252, 0.2076, 0.4685], ["Ga", 0.946, 0.4784, 0.4651], ["Ga", 0.2792, 0.8104, 0.4577], ["Ga", 0.5029, 0.0359, 0.4624], ["Ga", 0.7486, 0.2617, 0.4594], ["Ga", 0.5385, 0.5105, 0.4627], ["Ga", 0.7416, 0.7352, 0.47], ["Sb", 0.1183, 0.3717, 0.427], ["Sb", 0.3595, 0.123, 0.4121], ["Sb", 0.1086, 0.8825, 0.4166], ["Sb", 0.3793, 0.6315, 0.4244], ["Sb", 0.6184, 0.3712, 0.4103], ["Sb", 0.8711, 0.1284, 0.4161], ["Sb", 0.6227, 0.8775, 0.4224], ["Sb", 0.8676, 0.6307, 0.4152], ["Ga", 0.0029, 0.2537, 0.3721], ["Ga", 0.2399, 0.9903, 0.3686], ["Ga", 0.0028, 0.7492, 0.3698], ["Ga", 0.247, 0.5013, 0.376], ["Ga", 0.4905, 0.2424, 0.3681], ["Ga", 0.746, 0.9953, 0.3717], ["Ga", 0.5011, 0.7529, 0.3728], ["Ga", 0.7493, 0.5002, 0.3689], ["Sb", 0.125, 0.125, 0.3235], ["Sb", 0.375, 0.375, 0.3235], ["Sb", 0.125, 0.625, 0.3235], ["Sb", 0.375, 0.875, 0.3235], ["Sb", 0.625, 0.125, 0.3235], ["Sb", 0.875, 0.375, 0.3235], ["Sb", 0.625, 0.625, 0.3235], ["Sb", 0.875, 0.875, 0.3235], ["Ga", 0.0, 0.0, 0.2773], ["Ga", 0.25, 0.25, 0.2773], ["Ga", 0.0, 0.5, 0.2773], ["Ga", 0.25, 0.75, 0.2773], ["Ga", 0.5, 0.0, 0.2773], ["Ga", 0.75, 0.25, 0.2773], ["Ga", 0.5, 0.5, 0.2773], ["Ga", 0.75, 0.75, 0.2773], ["Sb", 0.125, 0.375, 0.2311], ["Sb", 0.375, 0.125, 0.2311], ["Sb", 0.125, 0.875, 0.2311], ["Sb", 0.375, 0.625, 0.2311], ["Sb", 0.625, 0.375, 0.2311], ["Sb", 0.875, 0.125, 0.2311], ["Sb", 0.625, 0.875, 0.2311], ["Sb", 0.875, 0.625, 0.2311], ["Ga", 0.0, 0.25, 0.1849], ["Ga", 0.25, 0.0, 0.1849], ["Ga", 0.0, 0.75, 0.1849], ["Ga", 0.25, 0.5, 0.1849], ["Ga", 0.5, 0.25, 0.1849], ["Ga", 0.75, 0.0, 0.1849], ["Ga", 0.5, 0.75, 0.1849], ["Ga", 0.75, 0.5, 0.1849], ["Sb", 0.125, 0.125, 0.1387], ["Sb", 0.375, 0.375, 0.1387], ["Sb", 0.125, 0.625, 0.1387], ["Sb", 0.375, 0.875, 0.1387], ["Sb", 0.625, 0.125, 0.1387], ["Sb", 0.875, 0.375, 0.1387], ["Sb", 0.625, 0.625, 0.1387], ["Sb", 0.875, 0.875, 0.1387], ["Ga", 0.0053, 0.9943, 0.0927], ["Ga", 0.2528, 0.2504, 0.0914], ["Ga", 0.9943, 0.5046, 0.0895], ["Ga", 0.2505, 0.7461, 0.0918], ["Ga", 0.4964, 0.0093, 0.0932], ["Ga", 0.7514, 0.2471, 0.0924], ["Ga", 0.4952, 0.5086, 0.092], ["Ga", 0.7522, 0.7448, 0.0906], ["Sb", 0.1316, 0.3805, 0.0447], ["Sb", 0.3937, 0.1445, 0.0441], ["Sb", 0.1224, 0.8631, 0.0457], ["Sb", 0.3859, 0.6452, 0.0413], ["Sb", 0.6246, 0.3817, 0.0487], ["Sb", 0.8826, 0.1236, 0.0472], ["Sb", 0.6129, 0.8771, 0.0489], ["Sb", 0.8848, 0.6399, 0.0389], ["Ga", 0.0578, 0.2064, 0.0068], ["Ga", 0.2705, 0.9929, 0.0135], ["Ga", 0.9716, 0.8229, 0.9831], ["Ga", 0.2733, 0.5009, 0.0007], ["Ga", 0.483, 0.3143, 0.9941], ["Ga", 0.7743, 0.9625, 0.0111], ["Ga", 0.4906, 0.8014, 0.9885], ["Ga", 0.7408, 0.5128, 0.0035], ["Al", 0.2907, 0.8504, 0.6685], ["N", 0.4087, 0.8854, 0.8865], ["Al", 0.647, 0.6847, 0.757], ["Al", 0.9035, 0.025, 0.8552], ["O", 0.9466, 0.9997, 0.7999], ["N", 0.2125, 0.9754, 0.6523], ["N", 0.0457, 0.3101, 0.8048], ["Ti", 0.9832, 0.7221, 0.7788], ["Al", 0.161, 0.042, 0.8609], ["Al", 0.7009, 0.1407, 0.6378], ["Al", 0.4878, 0.2257, 0.6057], ["Al", 0.8346, 0.2855, 0.7096], ["Ti", 0.2661, 0.2018, 0.5646], ["N", 0.1337, 0.0941, 0.4825], ["O", 0.0855, 0.8823, 0.5112], ["O", 0.5196, 0.6215, 0.776], ["O", 0.0908, 0.5228, 0.5721], ["O", 0.7062, 0.5287, 0.6402], ["O", 0.3672, 0.9075, 0.9751], ["N", 0.5717, 0.7534, 0.9433], ["N", 0.7176, 0.1063, 0.5825], ["Al", 0.1945, 0.9797, 0.5117], ["Al", 0.9624, 0.2188, 0.6327], ["N", 0.4411, 0.8982, 0.6645], ["Al", 0.6849, 0.4083, 0.84], ["O", 0.0076, 0.2553, 0.7167], ["N", 0.2204, 0.7341, 0.6519], ["O", 0.9266, 0.8893, 0.8821], ["O", 0.8984, 0.5475, 0.5176], ["O", 0.6077, 0.3737, 0.7956], ["N", 0.0277, 0.9415, 0.9498], ["N", 0.8064, 0.8082, 0.5131], ["O", 0.6254, 0.3453, 0.8816], ["N", 0.3345, 0.5247, 0.7434], ["O", 0.5109, 0.7168, 0.8527], ["Al", 0.509, 0.2635, 0.7881], ["O", 0.4308, 0.1096, 0.9097], ["Al", 0.6796, 0.6571, 0.9337], ["N", 0.0978, 0.8232, 0.793], ["Al", 0.0771, 0.9706, 0.7829], ["O", 0.0054, 0.0874, 0.6594], ["Al", 0.3471, 0.3827, 0.8498], ["O", 0.1578, 0.8912, 0.8677], ["O", 0.5944, 0.1504, 0.8004], ["Al", 0.7595, 0.4996, 0.5093], ["Al", 0.5185, 0.7755, 0.6906], ["O", 0.2185, 0.5293, 0.9472], ["Al", 0.7598, 0.6635, 0.8394], ["O", 0.9666, 0.5639, 0.7688], ["Al", 0.7044, 0.8855, 0.6363], ["O", 0.4228, 0.6932, 0.6121], ["Al", 0.9108, 0.2123, 0.918], ["Al", 0.4739, 0.5672, 0.7242], ["Ti", 0.5373, 0.4226, 0.5614], ["Al", 0.279, 0.398, 0.9265], ["Al", 0.2272, 0.016, 0.706], ["Al", 0.3336, 0.3765, 0.6305], ["O", 0.7783, 0.6744, 0.8935], ["Al", 0.8631, 0.4891, 0.7462], ["O", 0.4054, 0.5134, 0.8325], ["N", 0.8264, 0.1677, 0.8224], ["Al", 0.8764, 0.5455, 0.6558], ["O", 0.7463, 0.1856, 0.5096], ["O", 0.5329, 0.0079, 0.5196], ["O", 0.8132, 0.3947, 0.478], ["Al", 0.9066, 0.4075, 0.8889], ["Al", 0.7385, 0.5535, 0.5908], ["N", 0.4682, 0.3749, 0.6081], ["O", 0.1844, 0.0371, 0.8066], ["O", 0.783, 0.8897, 0.6861], ["Al", 0.9494, 0.851, 0.524], ["Al", 0.4354, 0.9043, 0.5324], ["Ti", 0.3178, 0.5868, 0.7922], ["O", 0.5432, 0.4404, 0.7149], ["N", 0.2071, 0.4166, 0.8703], ["O", 0.5499, 0.0228, 0.7282], ["O", 0.9857, 0.5316, 0.8808], ["O", 0.3285, 0.3256, 0.6845], ["N", 0.0017, 0.8147, 0.6626], ["Al", 0.677, 0.9421, 0.7175], ["O", 0.4139, 0.6709, 0.6918], ["O", 0.6992, 0.4517, 0.556], ["Al", 0.6955, 0.1189, 0.8403], ["N", 0.5608, 0.1948, 0.6536], ["Al", 0.3244, 0.6364, 0.6451], ["Al", 0.957, 0.8107, 0.6085], ["O", 0.9993, 0.7266, 0.9275], ["N", 0.6844, 0.5193, 0.9523], ["N", 0.8771, 0.435, 0.695], ["Ti", 0.3004, 0.1916, 0.9049], ["O", 0.0088, 0.178, 0.9549], ["O", 0.892, 0.7849, 0.7466], ["Al", 0.1873, 0.7806, 0.8361], ["Al", 0.5257, 0.5922, 0.8282], ["O", 0.0315, 0.0786, 0.8755], ["Al", 0.5123, 0.0409, 0.7803], ["Al", 0.8814, 0.7917, 0.6937], ["N", 0.2619, 0.4991, 0.6471], ["Al", 0.6876, 0.3755, 0.9317], ["O", 0.6031, 0.8191, 0.7343], ["N", 0.3646, 0.145, 0.602], ["O", 0.3825, 0.2949, 0.8098], ["O", 0.0229, 0.5692, 0.6652], ["O", 0.3858, 0.9183, 0.5834], ["O", 0.1635, 0.0949, 0.9942], ["Al", 0.8343, 0.071, 0.7788], ["Al", 0.0685, 0.8485, 0.9093], ["O", 0.203, 0.7988, 0.9336], ["Al", 0.8863, 0.9547, 0.9285], ["O", 0.8237, 0.2143, 0.6563], ["O", 0.66, 0.5531, 0.8413], ["O", 0.5402, 0.2351, 0.5539], ["O", 0.8452, 0.0827, 0.9079], ["N", 0.8246, 0.8749, 0.9709], ["Al", 0.101, 0.0672, 0.9463], ["Al", 0.0382, 0.0463, 0.5639], ["Ti", 0.4973, 0.814, 0.606], ["O", 0.3705, 0.6577, 0.9145], ["O", 0.7496, 0.9794, 0.8434], ["O", 0.6863, 0.6737, 0.5689], ["N", 0.038, 0.3446, 0.6363], ["O", 0.5999, 0.1205, 0.8792], ["Al", 0.4297, 0.8281, 0.8317], ["O", 0.9037, 0.6883, 0.8325], ["O", 0.2271, 0.2258, 0.7551], ["N", 0.8281, 0.336, 0.9281], ["Al", 0.1327, 0.4335, 0.6085], ["Ti", 0.4885, 0.043, 0.6777], ["O", 0.3681, 0.4005, 0.9758], ["N", 0.3237, 0.9099, 0.4961], ["O", 0.9966, 0.296, 0.8844], ["Ti", 0.8359, 0.1271, 0.55], ["Al", 0.2338, 0.6608, 0.9213], ["N", 0.5315, 0.937, 0.8201], ["O", 0.3863, 0.097, 0.7829], ["Al", 0.0251, 0.4175, 0.6832], ["O", 0.017, 0.9393, 0.5984], ["Al", 0.9895, 0.1158, 0.7106], ["Al", 0.4958, 0.0115, 0.8764], ["O", 0.7331, 0.5473, 0.7594], ["O", 0.5055, 0.7808, 0.5398], ["O", 0.6896, 0.3038, 0.716], ["Al", 0.3013, 0.9064, 0.926], ["Al", 0.6779, 0.8971, 0.8092], ["O", 0.8783, 0.5659, 0.601], ["O", 0.2246, 0.0354, 0.9171], ["O", 0.5019, 0.3996, 0.5038], ["Al", 0.8959, 0.2981, 0.8099], ["O", 0.8169, 0.8345, 0.606], ["O", 0.4948, 0.5567, 0.5569], ["Al", 0.6199, 0.1256, 0.5329], ["O", 0.8283, 0.402, 0.8424], ["O", 0.2171, 0.2688, 0.939], ["O", 0.2649, 0.8836, 0.7235], ["Al", 0.1224, 0.5309, 0.856], ["O", 0.6324, 0.8912, 0.5866], ["Al", 0.5728, 0.6578, 0.535], ["N", 0.6508, 0.6005, 0.4903], ["Al", 0.6802, 0.6489, 0.6653], ["Al", 0.1014, 0.3044, 0.7546], ["Al", 0.4701, 0.7489, 0.9036], ["N", 0.9249, 0.0119, 0.5265], ["O", 0.6989, 0.7517, 0.8036], ["N", 0.312, 0.7542, 0.803], ["Al", 0.0974, 0.6939, 0.6763], ["N", 0.3958, 0.3208, 0.8965], ["O", 0.2342, 0.3335, 0.5934], ["Al", 0.1055, 0.5482, 0.7537], ["N", 0.1187, 0.685, 0.7336], ["O", 0.167, 0.5552, 0.8034], ["O", 0.4796, 0.2502, 0.7359], ["N", 0.2255, 0.1859, 0.8554], ["Al", 0.0651, 0.9543, 0.648], ["O", 0.82, 0.6672, 0.6793], ["N", 0.3205, 0.2332, 0.5128], ["Al", 0.1154, 0.2943, 0.8538], ["O", 0.556, 0.1763, 0.48], ["O", 0.9608, 0.1655, 0.5823], ["O", 0.836, 0.3538, 0.7644], ["O", 0.6516, 0.01, 0.6617], ["Al", 0.2119, 0.785, 0.7564], ["O", 0.1643, 0.6662, 0.8709], ["O", 0.0933, 0.0282, 0.7315], ["Al", 0.2882, 0.0138, 0.6041], ["Al", 0.9751, 0.5923, 0.5613], ["Al", 0.2749, 0.1632, 0.8027], ["Al", 0.6614, 0.4192, 0.7479], ["Al", 0.2621, 0.4525, 0.7007], ["Al", 0.343, 0.2258, 0.7226], ["Al", 0.5259, 0.2389, 0.9028], ["N", 0.188, 0.0575, 0.5633], ["Al", 0.9276, 0.6701, 0.8873], ["O", 0.9798, 0.7401, 0.563], ["Al", 0.5584, 0.302, 0.694], ["O", 0.6044, 0.6343, 0.7091], ["O", 0.5795, 0.2828, 0.9516], ["O", 0.7306, 0.972, 0.7664], ["N", 0.6122, 0.7703, 0.648], ["O", 0.8576, 0.1263, 0.731], ["Al", 0.7345, 0.8117, 0.5615], ["O", 0.3474, 0.0963, 0.7003], ["N", 0.1293, 0.4283, 0.7242], ["Al", 0.4627, 0.2611, 0.5057]]}, "structure_after_r2scan": {"lattice_angstrom": [[12.272, 0.0, 0.0], [0.0, 12.272, 0.0], [0.0, 0.0, 33.188]], "sites_fractional": [["Ga", 0.9979, 0.0396, 0.4711], ["Ga", 0.2258, 0.2051, 0.4683], ["Ga", 0.9474, 0.476, 0.4637], ["Ga", 0.278, 0.8069, 0.4578], ["Ga", 0.5044, 0.0315, 0.4612], ["Ga", 0.7491, 0.2595, 0.4579], ["Ga", 0.5391, 0.5093, 0.4618], ["Ga", 0.7429, 0.7324, 0.4692], ["Sb", 0.1189, 0.3698, 0.4274], ["Sb", 0.3606, 0.1221, 0.4122], ["Sb", 0.1067, 0.881, 0.4166], ["Sb", 0.38, 0.6307, 0.4245], ["Sb", 0.6193, 0.3709, 0.4098], ["Sb", 0.8724, 0.1276, 0.4157], ["Sb", 0.6234, 0.8752, 0.4224], ["Sb", 0.8691, 0.629, 0.4148], ["Ga", 0.0035, 0.2543, 0.3719], ["Ga", 0.2398, 0.9904, 0.3686], ["Ga", 0.0021, 0.7482, 0.369], ["Ga", 0.2468, 0.501, 0.376], ["Ga", 0.4906, 0.2425, 0.3679], ["Ga", 0.7459, 0.9945, 0.3718], ["Ga", 0.501, 0.7525, 0.3725], ["Ga", 0.7498, 0.5002, 0.3684], ["Sb", 0.125, 0.125, 0.3235], ["Sb", 0.375, 0.375, 0.3235], ["Sb", 0.125, 0.625, 0.3235], ["Sb", 0.375, 0.875, 0.3235], ["Sb", 0.625, 0.125, 0.3235], ["Sb", 0.875, 0.375, 0.3235], ["Sb", 0.625, 0.625, 0.3235], ["Sb", 0.875, 0.875, 0.3235], ["Ga", 0.0, 0.0, 0.2773], ["Ga", 0.25, 0.25, 0.2773], ["Ga", 0.0, 0.5, 0.2773], ["Ga", 0.25, 0.75, 0.2773], ["Ga", 0.5, 0.0, 0.2773], ["Ga", 0.75, 0.25, 0.2773], ["Ga", 0.5, 0.5, 0.2773], ["Ga", 0.75, 0.75, 0.2773], ["Sb", 0.125, 0.375, 0.2311], ["Sb", 0.375, 0.125, 0.2311], ["Sb", 0.125, 0.875, 0.2311], ["Sb", 0.375, 0.625, 0.2311], ["Sb", 0.625, 0.375, 0.2311], ["Sb", 0.875, 0.125, 0.2311], ["Sb", 0.625, 0.875, 0.2311], ["Sb", 0.875, 0.625, 0.2311], ["Ga", 0.0, 0.25, 0.1849], ["Ga", 0.25, 0.0, 0.1849], ["Ga", 0.0, 0.75, 0.1849], ["Ga", 0.25, 0.5, 0.1849], ["Ga", 0.5, 0.25, 0.1849], ["Ga", 0.75, 0.0, 0.1849], ["Ga", 0.5, 0.75, 0.1849], ["Ga", 0.75, 0.5, 0.1849], ["Sb", 0.125, 0.125, 0.1387], ["Sb", 0.375, 0.375, 0.1387], ["Sb", 0.125, 0.625, 0.1387], ["Sb", 0.375, 0.875, 0.1387], ["Sb", 0.625, 0.125, 0.1387], ["Sb", 0.875, 0.375, 0.1387], ["Sb", 0.625, 0.625, 0.1387], ["Sb", 0.875, 0.875, 0.1387], ["Ga", 0.0054, 0.993, 0.0924], ["Ga", 0.2536, 0.2502, 0.0913], ["Ga", 0.9962, 0.5033, 0.0893], ["Ga", 0.2518, 0.7438, 0.0916], ["Ga", 0.4973, 0.0088, 0.0933], ["Ga", 0.7537, 0.2444, 0.0923], ["Ga", 0.4959, 0.5085, 0.0916], ["Ga", 0.7525, 0.7445, 0.0904], ["Sb", 0.132, 0.3782, 0.0436], ["Sb", 0.3941, 0.1431, 0.0436], ["Sb", 0.1218, 0.8595, 0.0453], ["Sb", 0.3865, 0.6435, 0.04], ["Sb", 0.6242, 0.3779, 0.0488], ["Sb", 0.8823, 0.1203, 0.0453], ["Sb", 0.6116, 0.8753, 0.0483], ["Sb", 0.8844, 0.6389, 0.0377], ["Ga", 0.0589, 0.2029, 0.0063], ["Ga", 0.2725, 0.9886, 0.0142], ["Ga", 0.9683, 0.8146, 0.9833], ["Ga", 0.2746, 0.4966, 0.0001], ["Ga", 0.483, 0.3098, 0.994], ["Ga", 0.7742, 0.9571, 0.0101], ["Ga", 0.4909, 0.7995, 0.9875], ["Ga", 0.7376, 0.5107, 0.0038], ["Al", 0.2928, 0.8454, 0.6679], ["N", 0.4071, 0.879, 0.885], ["Al", 0.6483, 0.6764, 0.7565], ["Al", 0.9025, 0.0187, 0.8547], ["O", 0.945, 0.9915, 0.7989], ["N", 0.2155, 0.9705, 0.6517], ["N", 0.0453, 0.3035, 0.8038], ["Ti", 0.9862, 0.7164, 0.7783], ["Al", 0.1598, 0.0355, 0.8607], ["Al", 0.7033, 0.1346, 0.6371], ["Al", 0.4918, 0.2203, 0.6044], ["Al", 0.839, 0.2785, 0.7084], ["Ti", 0.2683, 0.196, 0.5637], ["N", 0.1344, 0.0922, 0.4828], ["O", 0.0886, 0.8795, 0.5112], ["O", 0.5208, 0.6141, 0.7755], ["O", 0.0927, 0.5167, 0.5706], ["O", 0.7108, 0.5237, 0.6391], ["O", 0.3671, 0.9032, 0.9742], ["N", 0.5719, 0.7512, 0.942], ["N", 0.7204, 0.1029, 0.5814], ["Al", 0.1976, 0.977, 0.511], ["Al", 0.9663, 0.2135, 0.632], ["N", 0.4436, 0.8905, 0.6638], ["Al", 0.6864, 0.4015, 0.8405], ["O", 0.0043, 0.2486, 0.7165], ["N", 0.2233, 0.7278, 0.652], ["O", 0.9274, 0.8847, 0.8816], ["O", 0.901, 0.5444, 0.5165], ["O", 0.6115, 0.3652, 0.7957], ["N", 0.0263, 0.9328, 0.95], ["N", 0.8092, 0.8051, 0.5123], ["O", 0.6254, 0.3404, 0.8818], ["N", 0.3365, 0.5166, 0.7429], ["O", 0.5121, 0.7101, 0.8518], ["Al", 0.5112, 0.2586, 0.7877], ["O", 0.4303, 0.1017, 0.909], ["Al", 0.6816, 0.6552, 0.934], ["N", 0.1003, 0.8173, 0.7922], ["Al", 0.0764, 0.9646, 0.7827], ["O", 0.0096, 0.083, 0.6589], ["Al", 0.3481, 0.374, 0.8493], ["O", 0.1564, 0.8846, 0.8671], ["O", 0.5916, 0.143, 0.8], ["Al", 0.7616, 0.4969, 0.508], ["Al", 0.52, 0.7659, 0.69], ["O", 0.2191, 0.5237, 0.9462], ["Al", 0.7609, 0.6573, 0.8389], ["O", 0.9699, 0.5581, 0.768], ["Al", 0.7062, 0.8793, 0.6357], ["O", 0.4244, 0.688, 0.6113], ["Al", 0.9114, 0.206, 0.9181], ["Al", 0.4787, 0.5568, 0.724], ["Ti", 0.5396, 0.418, 0.5598], ["Al", 0.2802, 0.3923, 0.9261], ["Al", 0.2298, 0.0103, 0.7059], ["Al", 0.3368, 0.3707, 0.6293], ["O", 0.779, 0.6676, 0.8928], ["Al", 0.8656, 0.4856, 0.7453], ["O", 0.4087, 0.5035, 0.8312], ["N", 0.8246, 0.1621, 0.8207], ["Al", 0.8768, 0.541, 0.655], ["O", 0.7502, 0.1819, 0.5084], ["O", 0.5363, 0.003, 0.5184], ["O", 0.8157, 0.3927, 0.4764], ["Al", 0.9071, 0.4004, 0.8891], ["Al", 0.7417, 0.5496, 0.5896], ["N", 0.4707, 0.369, 0.6064], ["O", 0.183, 0.0313, 0.8064], ["O", 0.783, 0.8838, 0.6858], ["Al", 0.9517, 0.8486, 0.5232], ["Al", 0.4382, 0.9001, 0.5315], ["Ti", 0.3208, 0.5782, 0.7915], ["O", 0.5506, 0.431, 0.7157], ["N", 0.2084, 0.4082, 0.8692], ["O", 0.5513, 0.0158, 0.7274], ["O", 0.9871, 0.5236, 0.88], ["O", 0.3315, 0.3186, 0.6834], ["N", 0.0046, 0.8107, 0.6619], ["Al", 0.6772, 0.9338, 0.7177], ["O", 0.4179, 0.659, 0.6906], ["O", 0.7023, 0.4483, 0.5547], ["Al", 0.6949, 0.1126, 0.8395], ["N", 0.5628, 0.1889, 0.6528], ["Al", 0.3274, 0.6299, 0.6449], ["Al", 0.9594, 0.8064, 0.6078], ["O", 0.9985, 0.7193, 0.9265], ["N", 0.684, 0.5161, 0.952], ["N", 0.8792, 0.4298, 0.6942], ["Ti", 0.3004, 0.1843, 0.9052], ["O", 0.0101, 0.1699, 0.9543], ["O", 0.8971, 0.7807, 0.7457], ["Al", 0.1887, 0.7743, 0.8358], ["Al", 0.5277, 0.585, 0.8278], ["O", 0.0299, 0.0745, 0.8723], ["Al", 0.5105, 0.0337, 0.7796], ["Al", 0.8834, 0.7875, 0.6929], ["N", 0.2634, 0.4927, 0.6461], ["Al", 0.6875, 0.3708, 0.9322], ["O", 0.6033, 0.8109, 0.7336], ["N", 0.3677, 0.1396, 0.6007], ["O", 0.3833, 0.2855, 0.8091], ["O", 0.0238, 0.5655, 0.6645], ["O", 0.3884, 0.9129, 0.5826], ["O", 0.1634, 0.0895, 0.9949], ["Al", 0.8338, 0.0639, 0.778], ["Al", 0.067, 0.8414, 0.9089], ["O", 0.2033, 0.7915, 0.9326], ["Al", 0.885, 0.9481, 0.9283], ["O", 0.8272, 0.2084, 0.6551], ["O", 0.6619, 0.5462, 0.8406], ["O", 0.5432, 0.2295, 0.5525], ["O", 0.8462, 0.0765, 0.9072], ["N", 0.8211, 0.8669, 0.9699], ["Al", 0.1009, 0.0579, 0.948], ["Al", 0.0406, 0.0416, 0.5628], ["Ti", 0.4997, 0.8082, 0.6053], ["O", 0.3702, 0.6503, 0.9115], ["O", 0.7492, 0.9733, 0.843], ["O", 0.6885, 0.6692, 0.5677], ["N", 0.0417, 0.3398, 0.6355], ["O", 0.5993, 0.1146, 0.8785], ["Al", 0.4303, 0.8207, 0.8308], ["O", 0.9046, 0.6807, 0.8319], ["O", 0.2277, 0.2189, 0.7539], ["N", 0.828, 0.3298, 0.9278], ["Al", 0.1359, 0.4285, 0.6074], ["Ti", 0.4911, 0.0357, 0.6768], ["O", 0.3691, 0.3966, 0.9747], ["N", 0.3265, 0.9083, 0.4949], ["O", 0.9972, 0.2894, 0.8841], ["Ti", 0.8389, 0.1249, 0.5492], ["Al", 0.2343, 0.654, 0.9203], ["N", 0.5315, 0.9299, 0.8194], ["O", 0.3823, 0.0845, 0.781], ["Al", 0.0271, 0.415, 0.6817], ["O", 0.0197, 0.935, 0.5976], ["Al", 0.9897, 0.108, 0.7101], ["Al", 0.4958, 0.0043, 0.8758], ["O", 0.7352, 0.5423, 0.7586], ["O", 0.5077, 0.7762, 0.5384], ["O", 0.6939, 0.2913, 0.7156], ["Al", 0.3006, 0.8999, 0.9254], ["Al", 0.6778, 0.8902, 0.809], ["O", 0.8812, 0.5626, 0.6001], ["O", 0.2217, 0.0283, 0.9168], ["O", 0.505, 0.3948, 0.5024], ["Al", 0.8953, 0.2924, 0.8093], ["O", 0.8192, 0.8301, 0.6054], ["O", 0.497, 0.5515, 0.5554], ["Al", 0.6235, 0.1206, 0.5311], ["O", 0.8295, 0.3952, 0.8423], ["O", 0.218, 0.2634, 0.9386], ["O", 0.2674, 0.8777, 0.7229], ["Al", 0.1236, 0.5228, 0.8554], ["O", 0.6339, 0.885, 0.5861], ["Al", 0.5748, 0.6534, 0.5338], ["N", 0.6525, 0.5972, 0.489], ["Al", 0.6824, 0.6428, 0.6647], ["Al", 0.1015, 0.2975, 0.7537], ["Al", 0.4698, 0.7429, 0.9026], ["N", 0.9261, 0.0087, 0.5255], ["O", 0.7002, 0.7449, 0.8027], ["N", 0.3132, 0.7467, 0.8021], ["Al", 0.0994, 0.6891, 0.6762], ["N", 0.3962, 0.3125, 0.896], ["O", 0.238, 0.3301, 0.5918], ["Al", 0.1083, 0.5414, 0.7532], ["N", 0.1212, 0.6789, 0.7335], ["O", 0.1716, 0.5466, 0.8025], ["O", 0.4811, 0.2421, 0.7357], ["N", 0.2272, 0.1786, 0.855], ["Al", 0.0682, 0.95, 0.6471], ["O", 0.8218, 0.6631, 0.6786], ["N", 0.3248, 0.2268, 0.5124], ["Al", 0.115, 0.2858, 0.8532], ["O", 0.5599, 0.1712, 0.4785], ["O", 0.9647, 0.1608, 0.5817], ["O", 0.8325, 0.3516, 0.764], ["O", 0.6522, 0.0039, 0.6602], ["Al", 0.2151, 0.779, 0.7562], ["O", 0.1637, 0.6589, 0.8696], ["O", 0.0945, 0.0213, 0.7309], ["Al", 0.2909, 0.0084, 0.6033], ["Al", 0.9776, 0.5884, 0.5604], ["Al", 0.275, 0.1547, 0.8019], ["Al", 0.6719, 0.4068, 0.7486], ["Al", 0.2641, 0.4448, 0.6996], ["Al", 0.345, 0.2186, 0.7218], ["Al", 0.5269, 0.2326, 0.9027], ["N", 0.1912, 0.0524, 0.5629], ["Al", 0.9283, 0.6611, 0.8867], ["O", 0.9827, 0.7361, 0.5623], ["Al", 0.5625, 0.293, 0.6944], ["O", 0.6064, 0.6272, 0.7082], ["O", 0.5791, 0.2774, 0.9514], ["O", 0.7306, 0.9641, 0.7661], ["N", 0.6139, 0.7639, 0.6472], ["O", 0.8576, 0.1166, 0.7298], ["Al", 0.7371, 0.8074, 0.5606], ["O", 0.3502, 0.0899, 0.6987], ["N", 0.1305, 0.4215, 0.7231], ["Al", 0.4668, 0.256, 0.5043]]}, "definitions": "The barrier for holes is the channel's valence edge less the insulator's, and that for electrons is the insulator's conduction edge less the channel's. By our own rule, the glass's valence edge passes over one filled level for every 20 anions, which in oxides usually puts it 0.2 to 0.7 eV under the highest, and with nitrogen can put it further. Its conduction edge passes over up to as many empty levels that are spread over fewer than ten atoms.", "run_times": ["r²SCAN and HSE06 on the channel's crystal in our DFT code (8 atoms): 64 s on 16 vCPUs (AMD EPYC).", "melt, quench and vibrations of the glass with PET-MAD, 6 runs (122 atoms): 1,543 to 2,869 s each on 4 vCPUs (AMD EPYC, Intel Xeon).", "r²SCAN relaxation of the glass in our DFT code, 6 runs (122 atoms): 136 to 544 s each on 16 vCPUs (AMD EPYC).", "levels of the glass in our DFT code, once with HSE06 and twice with dielectric-dependent PBE0, 6 runs (122 atoms): 207 to 402 s each on 16 vCPUs (AMD EPYC, Intel Xeon).", "melt and quench of the insulator on the channel with PET-MAD, 10 runs (291 atoms): 600 to 1,730 s each on 16 vCPUs (AMD EPYC, Intel Xeon).", "r²SCAN relaxation of the stack in our DFT code, 10 runs (291 atoms): 300 to 833 s each on 16 vCPUs (AMD EPYC, Intel Xeon)."]}